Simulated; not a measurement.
{"formula": "SBr4", "space_group": "Ama2", "property": "spin–orbit splittings at the band edges", "method": {"name": "r²SCAN with spin–orbit coupling", "program": "dft", "known_error": "In our tests on 11 semiconductors with no atom heavier than tellurium, r²SCAN's split-off energies were typically 5% under the measured ones (in Carrier and Wei, arXiv:cond-mat/0403409), while its gaps are usually too narrow, and its spin splittings have had only one test against measurement (Sakano et al., arXiv:1205.3005)."}, "notes": ["The bands, and so the gap, were made self-consistent with spin–orbit coupling, with no atom moved.", "Coordinates of k are in the reciprocal axes of the conventional cell.", "The remaining notes are on the crystal's structure and ground state.", "The gap of a halide in r²SCAN+rVV10 is typically 25 to 35% too narrow, by our tests."], "caution": "The crystal's structure or ground state is in some doubt; see the notes after the results.", "values": {"r²SCAN_gap_without_the_coupling_eV": 2.01, "r²SCAN_gap_with_the_coupling_eV": 1.94, "valence_top_at": "near k = (0.5, 0.46, 0.46)", "conduction_bottom_at": "near k = (0.04, 1, 0)", "valence_spin_splitting_meV": 37, "valence_spin_splitting_coefficient_α_eV_Å": 0.32, "conduction_spin_splitting_meV": 7, "conduction_spin_splitting_coefficient_α_eV_Å": 0.12}, "structure": {"cell": {"a": 8.487, "b": 16.45, "c": 4.405}, "sites": [["S", "4b", 0.25, 0.1362, 0], ["Br", "4b", 0.25, 0.0051, 0.141], ["Br", "4b", 0.25, 0.3396, 0.867], ["Br", "8c", 0.0317, 0.1447, 0.703]], "relaxed_in": "r²SCAN+rVV10", "starting_structure": "a guess, made by putting other elements into another crystal's structure, and relaxing or resizing it with learned potentials"}, "ground_state": {"method": "r²SCAN+rVV10", "program": "dft", "energy_above_hull_meV_per_atom": 0, "magnetic_order": "none"}, "notes_on_the_results": {"notes": ["Without the coupling, neither edge is a threefold level that lies clear of the other bands, so no split-off energy is given.", "Spins at the valence edge: the band's two branches lie 37 meV apart. The edge lies 0.062 Å⁻¹ from the zone-boundary point k = (0.5, 0.5, 0.5), where time reversal makes them meet, and 9.9 meV higher than the band there. Near that point they part by 2αk, with a linear coefficient α of 0.32 eV Å across [0 1 0] and next to nothing along it. The spins keep mostly to one axis, roughly along [0 1 1]. Their component along it makes up 97% of their squared length, with each direction of k weighted by its splitting squared. But the spin–orbit field that splits the branches keeps less to one axis than the spins do, since they follow it more fully along some axes than along others. The field's share, which is the largest α² over the sum of α² along α's three principal axes, is 55%, and counts as the overall share. Rashba's pattern makes up 44% of the spins' squared length, with the same weights.", "Spins at the conduction edge: the band's two branches lie 7.4 meV apart. The edge lies 0.031 Å⁻¹ from the zone-boundary point k = (0, 1, 0), where time reversal makes them meet, and 2.2 meV lower than the band there. Near that point they part by 2αk, with a linear coefficient α of 0.12 eV Å along [1 0 0], 0.09 along [0 1 0], and next to nothing at right angles to both. The spins circle round the point at right angles to k, in Rashba's pattern. Their component along any one axis makes up at most 61% of their squared length, with each direction of k weighted by its splitting squared. Rashba's pattern makes up 99% of the spins' squared length, with the same weights.", "The remaining notes are on the crystal's structure and ground state.", "The crystal's relaxation began in space group Pm with 10 atoms in the primitive cell, and ended within 0.03 Å of the higher symmetry of space group Ama2.", "Learned potentials relaxed some other structures of this formula and put them higher, and DFT didn't calculate them, so one may still be lower."]}, "run_times": {"this_property": ["r²SCAN single point, 2 runs (10 atoms): 12 s (45 k-points) and 27 s (144 k-points) on 4 vCPUs (Intel Xeon).", "r²SCAN single point with band energies (10 atoms, 45 k-points, bands at 90 k-points): 9 s on 16 vCPUs (Intel Xeon).", "r²SCAN single point with band energies, 2 runs (10 atoms, 45 k-points): 6 s (bands at 20 k-points) and 17 s (bands at 44 k-points) on 4 vCPUs (AMD EPYC).", "r²SCAN+SOC single point with band energies (10 atoms, 45 k-points, with a search for the band edges over many further k-points): 67 s on 16 vCPUs (Intel Xeon).", "Together these used 24 vCPU-minutes."]}}